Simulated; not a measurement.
{"material": "amorphous W₅₇N₂₈P₁₅", "family": "amorphous metals", "design": {"base": "W", "second": "P", "second_percent": 15, "third": "N", "third_percent": 28, "fourth": null, "fourth_percent": 0}, "nominal_atomic_percent": {"N": 28.0, "P": 15.0, "W": 57.0}, "method": "One cell of this glass, which learned potentials quenched from the melt and DFT then relaxed. One cell's values scatter about the glass's. Where there is nitrogen, springs keep its atoms from pairing while a cell is hot, so a real melt might lose that nitrogen as gas. So fast a quench leaves more disorder than a real glass has, and the composition may really crystallise or unmix. VASP then calculated the cells in r²SCAN at one k-point, without spin. A cell counts as relaxed if no force is over 0.15 eV/Å. For the moduli, our DFT code relaxed the atoms of this cell further, to a tolerance of 0.01 eV/Å, in r²SCAN at one k-point, at VASP's volume and with spin treated as in VASP. No atom moved by more than 0.07 Å. Our DFT code then relaxed the atoms again under each of six strains, at ±1%. A cell gives no moduli if an atom then moves by over 0.15 Å. One k-point is coarse for a metal, so a finer mesh could move the moduli either way. The moduli are Voigt's averages, an upper bound. Neighbours are counted within the mean of their solid-angle shells (but within 0.4 Å of the sum of their covalent radii for a pair with N, or of B or P with B, Si, P or Ge), and their means are over the atoms. The mean bond length averages each kind of bond's median. The formation energy is from the elements' crystals and molecules, whose runs had their own cutoff and k-meshes, with no correction.", "check_against_measurements": {"summary": "Against measurements on amorphous metals, this method's mean error, and its root-mean-square error in a change, were: density 3% high and 9% (31 cases); Young's modulus 9% low and 17% (58 cases, and 2 with no value). Over amorphous materials of all sorts, they were 1% high and 2% for 50 bond lengths, and 1% high and 13% for 53 coordination numbers. No formation energy or thermal conductivity was compared. Magnetisations were compared almost only for alloys rich in Fe, Co and Ni. The spins start parallel, so a dilute alloy can keep a moment here and really be no ferromagnet, as Co₄₅Y₅₅ did, with 0.12 T. Moduli for which DFT relaxed the atoms under strain, as here, weren't compared with measurements. In those that were, a learned potential proposed how the atoms shift, which relaxes them less fully, and so gives stiffer values. So this record's method is probably further below measured moduli, on average, than that comparison shows.", "properties": {"density": {"bar": "missed, with an error in a change of 9%, against a bar of 5.5% and 80% for predicting no change", "least_change_taken_as_resolved": "10%"}, "Young's modulus": {"bar": "unchecked", "least_change_taken_as_resolved": "22%"}}}, "atoms_in_the_cell": {"N": 27, "P": 15, "W": 56}, "density_g_per_cm3": 13.851, "youngs_modulus_gpa": 192.419, "mean_coordination": 8.816, "mean_bond_length_angstrom": 2.613, "formation_energy_ev_per_atom": -0.034, "bulk_modulus_gpa": 222.483, "shear_modulus_gpa": 70.959, "failures": [], "structure_from_the_learned_potential": {"cubic_cell_side_angstrom": 11.016, "positions_angstrom": {"N": [[4.771, 8.761, 6.574], [1.48, 3.451, 2.76], [4.752, 0.914, 8.422], [8.703, 0.606, 9.554], [5.769, 2.691, 6.228], [3.53, 2.847, 4.101], [9.617, 5.743, 10.171], [5.031, 0.217, 10.841], [7.101, 0.03, 7.535], [6.924, 1.98, 10.807], [5.144, 3.688, 9.575], [6.442, 9.499, 9.684], [2.176, 10.934, 9.282], [9.694, 8.529, 3.172], [5.835, 6.114, 10.784], [4.649, 3.513, 1.063], [4.01, 10.896, 5.107], [10.497, 8.43, 10.743], [7.926, 3.7, 7.511], [8.726, 2.527, 1.739], [8.315, 8.831, 6.308], [3.44, 8.812, 0.601], [6.019, 4.573, 2.972], [3.362, 5.806, 3.541], [9.929, 10.906, 7.383], [2.167, 8.562, 3.248], [1.035, 0.232, 4.382]], "P": [[6.668, 6.872, 7.824], [9.927, 2.58, 4.314], [7.83, 7.703, 0.957], [2.608, 0.312, 1.512], [7.492, 10.347, 2.069], [5.36, 1.333, 2.49], [1.749, 8.426, 6.134], [7.673, 6.091, 4.726], [10.942, 0.208, 2.109], [2.433, 2.033, 6.774], [1.455, 2.594, 10.972], [3.774, 7.943, 9.107], [2.417, 5.937, 0.637], [3.064, 4.886, 7.498], [10.186, 5.376, 2.083]], "W": [[0.814, 0.209, 10.87], [0.419, 9.386, 3.799], [10.206, 0.461, 5.476], [6.654, 3.145, 1.503], [1.589, 2.151, 4.401], [3.629, 7.094, 6.741], [3.065, 4.593, 5.143], [8.066, 1.39, 3.364], [5.546, 8.155, 10.794], [1.733, 9.133, 8.471], [0.131, 3.054, 6.486], [8.499, 9.646, 4.415], [9.983, 9.974, 9.349], [8.825, 4.197, 5.736], [8.814, 1.723, 7.746], [3.509, 1.083, 10.107], [0.528, 5.772, 6.703], [9.603, 4.544, 8.433], [6.167, 4.744, 6.467], [10.31, 2.28, 9.818], [4.493, 2.985, 7.791], [7.138, 1.276, 5.789], [10.844, 2.592, 1.841], [3.389, 3.927, 10.552], [5.465, 3.063, 4.256], [0.357, 4.947, 10.839], [6.426, 8.157, 5.65], [5.012, 5.642, 8.923], [1.49, 8.174, 10.917], [1.465, 3.488, 8.627], [5.251, 6.138, 4.183], [4.723, 10.192, 1.455], [0.668, 0.707, 8.007], [7.672, 5.67, 2.376], [10.415, 7.275, 9.038], [8.896, 4.05, 0.34], [5.847, 10.746, 4.177], [8.794, 0.825, 0.548], [3.099, 2.584, 1.97], [7.759, 9.005, 8.292], [7.68, 6.24, 9.969], [9.749, 9.336, 1.287], [10.003, 6.835, 4.254], [2.051, 6.255, 9.185], [4.981, 5.497, 1.408], [5.095, 10.663, 6.841], [8.886, 6.785, 6.78], [3.568, 7.631, 2.172], [1.752, 6.819, 4.386], [3.83, 8.905, 4.614], [2.152, 10.788, 5.938], [0.376, 4.537, 4.098], [10.447, 8.966, 6.614], [6.139, 8.251, 2.704], [7.114, 3.467, 9.375], [6.563, 0.483, 9.522]]}}, "structure_relaxed_by_dft": {"cubic_cell_side_angstrom": 11.012, "positions_angstrom": {"N": [[4.797, 8.658, 6.598], [1.472, 3.54, 2.718], [4.747, 0.977, 8.47], [8.797, 0.779, 9.602], [5.611, 2.596, 6.16], [3.53, 2.907, 4.102], [9.574, 5.603, 10.128], [5.223, 0.137, 10.868], [7.305, 0.03, 7.54], [7.159, 2.259, 10.847], [5.096, 3.675, 9.558], [5.974, 9.566, 9.029], [2.28, 10.906, 9.303], [9.713, 8.477, 3.148], [5.847, 6.22, 10.669], [4.633, 3.62, 1.102], [4.192, 10.821, 5.483], [10.286, 8.412, 10.604], [7.918, 3.647, 7.41], [8.767, 2.518, 1.837], [8.402, 8.788, 6.32], [3.012, 8.939, 0.841], [5.909, 4.683, 2.921], [3.264, 5.82, 3.582], [10.005, 10.907, 7.385], [2.288, 8.651, 3.513], [1.046, 0.204, 4.413]], "P": [[6.731, 6.736, 7.716], [9.922, 2.524, 4.27], [7.887, 7.669, 0.944], [2.61, 0.405, 1.602], [7.577, 10.337, 2.242], [5.294, 1.219, 2.57], [1.808, 8.474, 6.26], [7.689, 6.119, 4.681], [10.879, 0.275, 2.016], [2.432, 2.034, 6.731], [1.505, 2.518, 10.987], [3.73, 7.892, 9.234], [2.351, 5.929, 0.62], [2.976, 4.884, 7.543], [10.154, 5.344, 2.019]], "W": [[0.863, 0.099, 10.849], [0.432, 9.461, 3.555], [10.233, 0.424, 5.459], [6.598, 3.141, 1.65], [1.656, 2.124, 4.317], [3.61, 7.074, 6.839], [2.999, 4.62, 5.205], [7.829, 1.508, 3.411], [5.772, 8.252, 10.558], [1.735, 9.1, 8.581], [0.15, 3.067, 6.399], [8.634, 9.587, 4.43], [9.892, 10.088, 9.382], [8.673, 4.098, 5.611], [8.894, 1.751, 7.715], [3.59, 1.038, 10.203], [0.587, 5.774, 6.729], [9.641, 4.492, 8.344], [6.03, 4.731, 6.369], [10.421, 2.19, 9.832], [4.41, 3.03, 7.738], [7.057, 1.297, 5.908], [10.855, 2.717, 1.793], [3.36, 3.932, 10.544], [5.455, 3.12, 4.206], [0.273, 4.854, 10.821], [6.489, 8.134, 5.641], [4.981, 5.635, 8.868], [1.316, 8.194, 0.114], [1.445, 3.405, 8.62], [5.193, 6.246, 4.171], [4.553, 10.087, 1.327], [0.76, 0.668, 8.008], [7.64, 5.686, 2.362], [10.395, 7.237, 9.018], [8.679, 3.818, 0.206], [5.86, 10.656, 4.267], [8.755, 0.814, 0.655], [3.072, 2.691, 1.96], [7.684, 8.99, 8.201], [7.7, 6.24, 9.87], [9.85, 9.254, 1.287], [10.144, 6.823, 4.275], [1.996, 6.242, 9.231], [5.016, 5.605, 1.3], [5.353, 10.511, 7.239], [8.953, 6.757, 6.7], [3.457, 7.524, 2.179], [1.775, 6.887, 4.502], [3.953, 8.862, 4.684], [2.223, 10.802, 5.906], [0.331, 4.5, 4.074], [10.551, 9.002, 6.689], [6.131, 8.353, 2.528], [7.008, 3.52, 9.17], [6.766, 0.485, 9.569]]}}, "run_times": ["tight r²SCAN relaxation in our DFT code, 6 runs (98 to 102 atoms): 33 to 117 s each on 16 vCPUs (AMD EPYC, Intel Xeon).", "r²SCAN relaxations in our DFT code at a strain of each sign, 19 runs (98 to 102 atoms): 51 to 147 s each on 16 vCPUs (AMD EPYC, Intel Xeon)."]}